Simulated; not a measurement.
{"formula": "SrSe", "space_group": "Fm-3m", "property": "the optical frequencies, with the atoms that move in each", "method": {"name": "lattice dynamics at Γ, starting from the crystal as relaxed in LDA", "program": "our DFT code", "run_in": "LDA", "as_run": ["Our DFT code calculated the vibrations at Γ by perturbation theory in LDA, for the relaxed crystal."], "in_general": "The harmonic frequencies at the zone centre of the primitive cell are calculated in the ground state's own method and magnetic order, for a metal or an insulator. They leave out the longitudinal shift, anharmonicity and the rest of the zone, so they can't show that a crystal is stable. Against 15 or more crystals' measurements, r²SCAN's and HSE06's highest frequency was typically 2 or 3% off, more if soft. Our DFT code gives the force constants, or VASP the forces on displaced atoms, from which our own scripts take them. The scripts impose the crystal's symmetry and the acoustic sum rule, and find the modes."}, "notes": ["Our DFT code calculated the vibrations at Γ by perturbation theory in LDA, for the relaxed crystal."], "values": {"lowest_optical_vibration_at_Γ_in_cm⁻¹": 143, "highest_vibration_at_Γ_without_the_longitudinal_shift_in_cm⁻¹": 143}, "structure": {"cell": {"a": 6.123}, "sites": [["Sr", "4a", 0, 0, 0], ["Se", "4b", 0.5, 0.5, 0.5]], "relaxed_in": "LDA", "starting_structure": "a measured one from the Crystallography Open Database"}, "notes_on_the_results": {"notes": ["Optical vibrations at Γ in cm⁻¹: 143 (×3). Its kinetic energy is 53% Se and 47% Sr. In a polar crystal these are the transverse frequencies.", "Each element's frequency in cm⁻¹, if one of its atoms moved in every primitive cell, all in step, with the other atoms held, as a root mean square over sites and directions: Sr 98 and Se 104. The root mean square of all the frequencies at Γ, with the three acoustic ones as zero, is 101 cm⁻¹."]}, "run_times": {"this_calculation": ["Our DFT code, LDA DFPT Γ-point phonons with their ground state (2 atoms, 7×7×7 k-mesh): 3 s on 4 vCPUs (Intel Xeon)."]}}